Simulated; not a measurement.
{"formula": "LaCu3Al5", "space_group": "Cmcm", "property": "electric field gradients and quadrupole couplings", "method": {"name": "r²SCAN", "program": "dft", "known_error": "In our tests on 74 crystals, 83 quadrupole couplings of various elements lay typically 10% from the measured ones, and within 25% four times in five, though small ones can be far off."}, "caution": "Some of these results are doubtful; see the notes after them.", "values": {"sites": null}, "structure": {"cell": {"a": 3.981, "b": 12.491, "c": 12.48}, "sites": [["La", "4c", 0, 0.1611, 0.25], ["Cu", "4c", 0, 0.874, 0.25], ["Cu", "8f", 0, 0.3898, 0.5425], ["Al", "4a", 0, 0, 0], ["Al", "8f", 0, 0.1994, 0.5651], ["Al", "8f", 0, 0.4428, 0.1489]], "relaxed_in": "r²SCAN", "starting_structure": "a calculated one from the Alexandria database"}, "ground_state": {"method": "r²SCAN", "program": "dft", "energy_above_hull_meV_per_atom": 51, "magnetic_order": "none"}, "notes_on_the_results": {"notes": ["The gradients are for atoms at rest. Vzz is the tensor's principal value of largest size, in 10²¹ V/m², and η its asymmetry. C_Q is the size of eQVzz/h, for ⁶³Cu, which has spin 3/2 and Q = −220 mb (Stone, IAEA, INDC(NDS)-0833, 2021). A site's number counts its element's sites in the structure's order. None is given as a value, since a gradient at Cu didn't settle.", "The gradient at Cu1 didn't settle, since its Vzz of about +0.13 changes by 0.10 on a coarser mesh of k-points.", "At Cu2, Vzz = −1.54 at 87° to its shortest bond (to Al) and η = 0.75, so ⁶³Cu has C_Q = 8.21 MHz and its NQR line at 4.47 MHz.", "By Löwdin's projections, Cu2's d orbitals hold 9.69 electrons, and dxy + dx²−y² − (dxz + dyz)/2 − dz² is −0.02, with z along the axis of Vzz. These counts move charge from anions to cations, so they compare only between sites with like neighbours, and to about 0.03 electron. A positive imbalance makes Vzz more positive, but uneven p orbitals, which aren't counted, often outweigh it.", "Vzz at other sites: La −3.19, Al1 +3.22, Al2 +1.53, Al3 −1.53.", "At another element's site that isn't called unsure, a coarser mesh of k-points may change the gradient by up to a quarter, or by 0.04 × 10²¹ V/m² where it is small."]}, "run_times": {"this_property": ["r²SCAN single point with electric field gradients, 2 runs (18 atoms): 13 s (640 k-points) and 15 s (324 k-points) on 16 vCPUs (AMD EPYC).", "r²SCAN single point (18 atoms, 324 k-points): 20 s on 16 vCPUs (AMD EPYC).", "Together these used 13 vCPU-minutes."]}}